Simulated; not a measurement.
{"formula": "Ba8PtAu2In", "space_group": "P2/m", "property": "Mössbauer parameters", "of": {"nucleus": "197Au"}, "method": {"name": "r²SCAN", "program": "dft", "known_error": "Those of linear gold(I) were 11 to 38% too small, and those of square-planar gold(III) up to 1.9 mm/s off, most of all where the measured one is near zero. These runs use the DFT code's usual PAW data, as the ground state did."}, "notes": ["The hyperfine field rests on the calculated magnetic order, leaves out its orbital and dipolar parts, which can be as large, and isn't given as a value. It has hardly been tested at this nucleus, and may be several times off.", "Spin–orbit coupling is left out, which can move the gradients at and beside Pt, Au and In. In our tests it moved some heavy elements' by next to nothing, and Bi's in Bi₂Se₃ by over half.", "The gradients are those of the magnetic state, whose order, uneven filling of the orbitals or slight distortion can give a site a gradient or an asymmetry that the structure's symmetry forbids.", "The line was fitted to shifts from −1.47 to +2.45 mm/s, so one outside that range may be further off."], "caution": "The crystal's structure or ground state is in some doubt; see the notes after the results.", "structure": {"cell": {"a": 7.681, "b": 9.891, "c": 7.909, "beta": 91.05}, "sites": [["Ba", "2m", 0.2676, 0, 0.6875], ["Ba", "2n", 0.2777, 0.5, 0.6602], ["Ba", "4o", 0.2208, 0.2248, 0.1778], ["Pt", "1a", 0, 0, 0], ["Au", "2l", 0.5, 0.2442, 0.5], ["In", "1b", 0, 0.5, 0]], "relaxed_in": "r²SCAN", "starting_structure": "a calculated one from the Alexandria database"}, "values": {"sites": {"Au": {"isomer_shift_mm_per_s": null, "quadrupole_splitting_mm_per_s": 0.35, "Vzz_1e21_V_per_m2": 3.15, "asymmetry": 0.53, "Vzz_axis": "at 15° to its shortest bond (to Ba)", "contact_hyperfine_field_T": null}}}, "ground_state": {"method": "r²SCAN", "program": "dft", "energy_above_hull_meV_per_atom": 60, "magnetic_order": "ferromagnetic", "kind_of_order_is_decided_in_this_method": false}, "notes_on_the_results": {"notes": ["The parameters are for atoms at rest. Velocities are for the γ ray of 77.3 keV. The splitting has the sign of eQVzz, for the ground level's tabulated quadrupole moment Q of +547 mb (Stone, IAEA, INDC(NDS)-0833, 2021).", "At Au the isomer shift comes out as +8.43 mm/s.", "At Au the calculation gives a contact hyperfine field of +10.6 T, counted as positive along the crystal's net spin moment.", "The isomer shift is against a source in Pt, from the density at the nucleus by a straight line that is fitted to the measured shifts of 12 sites. It misses those by nearly a fifth of their range, so the shift isn't given as a value.", "The remaining notes are on the crystal's structure and ground state.", "The magnetic order is undecided, since no order with opposed spins was tried. DFT often gives a metal weak moments that the real one lacks, so this one's may not be real."]}, "run_times": {"this_property": ["r²SCAN single point with electric field gradients (12 atoms, 320 k-points, spin-polarised): 2.8 min on 16 vCPUs (Intel Xeon).", "r²SCAN single point with electric field gradients on a coarser k-mesh as a check (12 atoms, 150 k-points, spin-polarised): 5.1 min on 16 vCPUs (Intel Xeon).", "Together these used 2.1 vCPU-hours."]}}